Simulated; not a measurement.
{"formula": "YNbIr2Sb2", "space_group": "Pmn2_1", "property": "large polarons", "method": {"name": "r²SCAN, by Fröhlich's model and Feynman's solution of it, from the band masses, the Born charges and the vibrations at Γ", "program": "dft", "known_error": "In our tests on six simple semiconductors and halides, the electrons' coupling lay within 20% of the value that follows from measurements in five (listed by Devreese, arXiv:cond-mat/0004497) and was half of it in CuCl (whose measured phonon we took from memory), and holes, edges of d or f bands and compounds of Pb, Bi or Po weren't tested."}, "notes": ["Spin–orbit coupling is left out. Where an edge is made of the levels of Ir or Sb, other than s levels, it can change that carrier's mass severalfold, and the other values change with the mass.", "Masses are in electron masses, at the polar phonons' energy from each band edge, and α is the Fröhlich coupling. The model leaves out short-range forces, which can trap a carrier whatever its α.", "Here k is in the reciprocal vectors of the cell that is given."], "caution": "Some of these results are doubtful; see the notes after them.", "structure": {"cell": {"a": 4.496, "b": 9.027, "c": 6.358}, "sites": [["Y", "2a", 0, 0.1243, 0], ["Nb", "2a", 0, 0.6198, 0.0139], ["Ir", "2a", 0, 0.3901, 0.2745], ["Ir", "2a", 0, 0.8498, 0.2322], ["Sb", "2a", 0, 0.1281, 0.4955], ["Sb", "2a", 0, 0.6262, 0.5212]], "relaxed_in": "r²SCAN", "starting_structure": "a calculated one from the Open Quantum Materials Database"}, "values": {"electron_frohlich_coupling": 0.365, "electron_polaron_binding_meV": 8.7, "electron_polaron_mass_m_e": 0.76, "hole_frohlich_coupling": 0.389, "hole_polaron_binding_meV": 9.1, "hole_polaron_mass_m_e": 0.68, "mean_longitudinal_polar_phonon_meV": 24}, "ground_state": {"method": "r²SCAN", "program": "dft", "energy_above_hull_meV_per_atom": 0, "magnetic_order": "none"}, "notes_on_the_results": {"notes": ["ε∞ is 16.32 and ε₀ is 22.8, and 1/ε∞ − 1/ε₀, as a mean over directions, is 0.0174. The longitudinal polar modes that screen most lie between 18 and 31 meV.", "Electrons, at a point near k = (0.43, 0, 0): the conductivity mass is 0.71, and α uses ⟨√m⟩² = 0.75. Summed over the polar modes, α is 0.37, and with a mean phonon of 24 meV the length √(ħ/2mω) is 14.6 Å. The polaron is bound by 8.7 meV, and its mass is 0.76.", "Holes, at Γ: the conductivity mass is 0.61, and α uses ⟨√m⟩² = 0.82. Summed over the polar modes, α is 0.39, and with a mean phonon of 23 meV the length √(ħ/2mω) is 14.1 Å. The polaron is bound by 9.1 meV, and its mass is 0.68. With the band's anisotropy, the coupling is taken to add to the polaron's mass as α = 0.61 would in a round band. By direction and band, the masses run from about 0.26 to 9.6 or more, so one mass stands for them only roughly.", "With so narrow a calculated gap, ε∞ and a light band's mass can be far off, and the polarons' values with them.", "The remaining notes are on the crystal's structure and ground state.", "Without spin–orbit coupling, a narrow gap in r²SCAN of a compound of Sb, Te, Hg or Tl can be too wide as well as too narrow."]}, "run_times": {"this_property": ["r²SCAN DFPT Γ-point phonons, permittivity and Born charges with their ground state (12 atoms, 96 k-points, further k-points of its own for the field's response): 2.4 min on 16 vCPUs (Intel Xeon).", "r²SCAN single point with band energies, 2 runs (12 atoms, 96 k-points): 14 s (bands at 56 k-points) and 20 s (bands at 98 k-points) on 16 vCPUs (Intel Xeon).", "Together these used 48 vCPU-minutes."]}}